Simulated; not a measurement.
{"formula": "Ag2SnTe3", "space_group": "Fdd2", "property": "orbital make-up of the electronic states", "method": {"name": "r²SCAN+rVV10, with Löwdin's projections of the states", "program": "our DFT code", "known_error": "In our tests on 61 crystals, our DFT code and VASP agreed within 0.05 eV on a centre and 1 point on a share nine times in ten, but another choice of orbitals often changes a share by 10 to 60% of itself, and typically moves a centre by 0.1 eV, or by 0.3 for an early metal's d and 0.7 for a metal's p."}, "notes": ["Our DFT code projects the states on free atoms' orbitals, made orthogonal by Löwdin's method, and our own script averages over energy, so counts and shares are approximate.", "A shell's centre is the mean energy of the middle 80% of its filled states, over all its element's atoms, and its marks are the means around their 10% and 90% points. Its count includes its share of the bonds, so a formally empty shell has one too.", "Energies are from the Fermi level, and states are counted down to −12 eV, or −17 for Sn 5s, Sn 5p, Te 5s and Te 5p. A shell may have gaps between its marks, so its centre is a mean and needn't be a level. Weight in a distant band can pull a mark far out, and the centre too.", "Densities of states are of both spins, and are converged to about 5%, except beside narrow peaks and in dips. Those at the Fermi level are averaged over about 0.1 eV, so beside a steep edge they take in its tail.", "The rest of the states lies in shells that aren't named, such as most elements' outer s, or in no orbital, as between the atoms. Most metals' empty p shells aren't projected on, so their neighbours' counts and shares take in part of that weight.", "These states are calculated without spin–orbit coupling, which would split Sn 5p and Te 5p.", "The remaining notes are on the crystal's structure and ground state.", "r²SCAN+rVV10 puts Cu's and Ag's filled d levels too high, so such a compound's gap is typically 0.6 to 1.1 eV too narrow, and can close."], "values": {"filled_shells": {"Ag 4d": {"electrons_per_atom": 9.9, "centre_eV": -4.2, "lower_mark_eV": -4.9, "upper_mark_eV": -2.5}, "Sn 5s": {"electrons_per_atom": 1.4, "centre_eV": -8.41, "lower_mark_eV": -12.4, "upper_mark_eV": -5.3}, "Sn 5p": {"electrons_per_atom": 2.2, "centre_eV": null, "lower_mark_eV": null, "upper_mark_eV": -2.0}, "Te 5s": {"electrons_per_atom": 1.8, "centre_eV": -11.58, "lower_mark_eV": -12.5, "upper_mark_eV": -7.3}, "Te 5p": {"electrons_per_atom": 4.5, "centre_eV": -2.97, "lower_mark_eV": -5.4, "upper_mark_eV": -0.8}}, "states_at_the_fermi_level_per_eV_per_atom": 0.005, "mean_states_per_eV_per_atom_in_ranges_from_the_fermi_level": {"−1.5 to 0 eV": 0.5, "−0.3 to 0 eV": 0.11, "0 to 0.3 eV": 0.003, "0 to 1.5 eV": 0.22}, "shares_at_the_fermi_level_percent": {"Te 5p": 76, "Ag 4d": 18, "Sn 5p": 2, "Sn 5s": 1, "Te 5s": 1, "the rest": 3}, "states_at_the_fermi_level_per_eV_per_atom_of_its_element": {"Ag 4d": 0.003, "Sn 5s": 0.0, "Sn 5p": 0.001, "Te 5s": 0.0, "Te 5p": 0.008}}, "structure": {"cell": {"a": 9.09, "b": 27.356, "c": 12.682}, "sites": [["Ag", "8a", 0, 0, 0], ["Ag", "8a", 0, 0, 0.4868], ["Ag", "16b", 0.0185, 0.1726, 0.4916], ["Sn", "16b", 0.0143, 0.3342, 0.4931], ["Te", "16b", 0.003, 0.0812, 0.8624], ["Te", "16b", -0.0007, 0.4137, 0.8784], ["Te", "16b", 0.0053, 0.2467, 0.8659]], "relaxed_in": "r²SCAN+rVV10", "starting_structure": "a calculated one from the Alexandria database"}, "ground_state": {"method": "r²SCAN+rVV10", "program": "our DFT code", "energy_above_hull_meV_per_atom": 40, "magnetic_order": "none"}, "notes_on_the_results": {"notes": ["Part of Sn 5p lies far down, among the s bands, which pull its lower mark down to −11.6 eV, and can pull its centre too, which comes out at −4.70 eV, so neither is given as a value.", "Within 1.5 eV of the Fermi level the density of states, per eV and atom and averaged over about 0.1 eV, is highest (0.83) at the lower end of that range. Unaveraged, it is under 0.002, as in a gap or a very light band, from about +1.18 to +1.67 eV."]}, "run_times": {"this_property": ["Our DFT code, r²SCAN+rVV10 single point with density of states (24 atoms, 4×4×4 k-mesh, 9×9×9 k-mesh for the density of states): 8.7 min on 16 vCPUs (AMD EPYC)."]}}